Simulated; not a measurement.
{"formula": "K3Ce2DySe6", "space_group": "C2/m", "property": "relaxed structure and formation energy", "method": {"name": "r²SCAN+rVV10", "program": "our DFT code", "known_error": "On compounds with a large volume per atom in our tests, it missed measured formation enthalpies by 0.06 eV per atom and volumes by 1.7% on average. Its competing phases and elements may have used any of our builds. Put on one zero, their energies agreed within 0.13 meV per atom in nine of ten, but about one magnetic run in fifty ended in another state."}, "notes": ["A learned potential took the relaxation's first steps, and DFT finished it. No distortion of lower symmetry was looked for, except any that an order of spins or orbitals brings, so the crystal may be unstable against one.", "The hull is built from a list of measured and predicted phases of these elements, in the same method. Most of those were relaxed by a learned potential and then loosely by DFT, which in a few left the potential's cell as it was.", "A label such as K1 counts that element's sites, in the structure's order.", "The formation energy is relative to bcc K, fcc Ce, hcp Dy (taken without spin, though weak 5d moments would lower that metal by about 20 meV per atom in r²SCAN with 4f frozen) and trigonal Se.", "Our list of phases has no other structure of this formula, so none was compared.", "Dy is calculated as trivalent, with its 4f electrons held in the core, so their moment and levels are left out. Its PAW file is pslibrary's, regenerated with an added f projector that was set by agreement with VASP.", "Holding 4f in the core leaves false steps in formation energy from one lanthanide to the next. The energy above the hull mostly cancels these steps. r²SCAN leaves the 4f electron of trivalent Ce at the Fermi level, which can make an insulator a metal. A partly filled 4f shell has several states in r²SCAN, and a calculation can end in one that is up to 0.1 eV per atom above the lowest. A frozen 4f shell overstates the lanthanides' contraction. In our r²SCAN tests against measured cells, insulators' volumes were typically 2% too large with Pr or Nd and 1 to 2% too small with Dy to Tm, against 0.5% too large with Y, La or Lu.", "r²SCAN+rVV10 can choose the wrong magnetic order, or give one to a crystal that really has none.", "The moment on Ce is the spin alone, without the orbital moment, which opposes the spin and is usually larger."], "caution": "Some of these results are doubtful; see the notes after them.", "values": {"formation_energy_eV_per_atom": -2.034, "energy_above_hull_meV_per_atom": 4, "band_gap_eV": 1.02, "gap_is_direct": true, "least_direct_gap_eV": 1.02, "density_g_per_cm3": 4.74, "volume_Å3_per_atom": 30.2, "magnetic_order_without_the_4f_moments_of_Dy": "antiferromagnetic", "kind_of_order_is_decided_in_this_method": false, "net_moment_without_the_4f_moments_of_Dy_μB_per_formula_unit": 0.0, "dimensions_of_bonding": 3, "is_polar": false, "nearest_neighbours_Å": {"Dy–Se": 2.89, "Ce–Se": 2.98, "K–Se": 3.28}, "neighbours": {"K1": "6 Se (4 at 3.28 and 2 at 3.36 Å) [KSe₆ octahedron, angles 79 to 101°]", "K2": "6 Se (2 at 3.28, 2 at 3.29 and 2 at 3.34 Å) [KSe₆ octahedron, angles 79 to 99°]", "Ce": "6 Se at 2.98 Å [CeSe₆ octahedron, angles 84 to 94°]", "Dy": "6 Se at 2.89 Å [DySe₆ octahedron]", "Se1": "1 Dy at 2.89 Å, 2 Ce at 2.98 Å and 3 K (2 at 3.29 and 1 at 3.36 Å)", "Se2": "1 Dy at 2.89 Å, 2 Ce at 2.98 Å and 3 K (2 at 3.28 and 1 at 3.34 Å)"}, "lowest_mixture_of_other_formulas": [{"formula": "KCeSe2", "space_group": "R-3m", "share_of_atoms": 0.667, "formation_energy_eV_per_atom": -2.028, "structure_is_by_analogy": true}, {"formula": "KDySe2", "space_group": "R-3m", "share_of_atoms": 0.333, "formation_energy_eV_per_atom": -2.059, "structure_is_by_analogy": true}], "energy_above_that_mixture_meV_per_atom": 4}, "structure": {"cell": {"a": 7.449, "b": 12.902, "c": 7.942, "beta": 108.24}, "sites": [["K", "2a", 0, 0, 0], ["K", "4g", 0, 0.3316, 0], ["Ce", "4h", 0, 0.1665, 0.5], ["Dy", "2d", 0, 0.5, 0.5], ["Se", "4i", 0.2472, 0, 0.7118], ["Se", "8j", 0.2323, 0.3382, 0.7114]], "relaxed_in": "r²SCAN+rVV10", "before_relaxation": {"source": "a calculated one from the Alexandria database", "space_group": "C2/m", "cell": {"a": 7.496, "b": 12.984, "c": 8.067, "beta": 108.06}, "sites": [["K", "2a", 0, 0, 0], ["K", "4g", 0, 0.3326, 0], ["Ce", "4h", 0, 0.1666, 0.5], ["Dy", "2d", 0, 0.5, 0.5], ["Se", "4i", 0.2441, 0, 0.708], ["Se", "8j", 0.232, 0.3373, 0.7081]]}}, "notes_on_the_results": {"notes": ["Through its 6 Se, Ce shares edges with 3 Ce and 3 Dy. Through its 6 Se, Dy shares edges with 6 Ce. That count leaves out K.", "The magnetic order is undecided, since the lowest states are too close to rank with confidence.", "The gap depends on the order: in r²SCAN+rVV10 and on the same k-points, another state, with a net moment of 2.0 μB per formula unit, has a gap that is 0.09 eV narrower.", "The band gap is direct, at the zone-boundary point k = (0, 1, 0). The valence bands are as high at Γ, to within 0.01 eV. Here k is in the reciprocal axes of the conventional cell.", "Beside the open 4f shell of trivalent Ce, the gap in r²SCAN+rVV10 usually opens at the 4f levels, and one of this size was typically a third of HSE06's in our tests."]}, "run_times": {"relaxation_and_ground_state": ["The learned potential PET-OMat, first guess at the structure, which DFT may not use (12 atoms): 10 s on 4 vCPUs (AMD EPYC).", "Our DFT code, r²SCAN+rVV10 single point, 5 runs (12 atoms, spin-polarised): from 37 s (36 k-points, light settings) to 54 s (3×3×3 k-mesh) on 4 vCPUs (AMD EPYC), summing to 3.6 min.", "Our DFT code, r²SCAN+rVV10 single point, 9 runs (spin-polarised): from 19 s (24 atoms, 20 k-points, light settings) to 42 s (12 atoms, 108 k-points) on 16 vCPUs (AMD EPYC), summing to 4.4 min.", "Our DFT code, r²SCAN+rVV10 relaxation (12 atoms, 60 k-points, spin-polarised, 6 steps): 78 s on 16 vCPUs (AMD EPYC).", "Our DFT code, r²SCAN+rVV10 single point (12 atoms, 36 k-points, light settings): 9 s on 4 vCPUs (AMD EPYC).", "Our DFT code, r²SCAN+rVV10 single point, 4 runs (24 atoms, spin-polarised, light settings): from 17 s to 23 s (both of those: 18 k-points) on 16 vCPUs (AMD EPYC), summing to 81 s.", "Our DFT code, r²SCAN+rVV10 single point with band energies, 2 runs (12 atoms, 108 k-points, spin-polarised): 59 s (bands at 40 k-points) and 64 s (bands at 69 k-points) on 16 vCPUs (AMD EPYC).", "Together these used 2.7 vCPU-hours."]}}